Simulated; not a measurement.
{"formula": "Li2LaNpO2Te2", "space_group": "P4mm", "property": "band gap", "method": {"name": "HSE06, without phonons or spin–orbit coupling", "program": "dft", "known_error": "We have no test on such magnets, and in our tests on four magnetic dioxides of actinides HSE06 missed the measured gap by 0.3 eV on average."}, "notes": ["Whether the gap is direct is judged in the zone of the magnetic cell, which is twice as large as the crystal's primitive cell and folds its bands.", "Spin–orbit coupling, which is left out, splits a partly filled f shell, and may change this gap markedly.", "The remaining notes are on the crystal's structure and ground state.", "A partly filled 5f shell has several states in r²SCAN, and a calculation can end in one that is up to 0.1 eV per atom above the lowest, with another gap and another ranking of the magnetic orders.", "The ground state's moments on neptunium are the spins alone, without the orbital moments that spin–orbit coupling brings. The real moments on neptunium, and their order, may be quite different, or they may vanish.", "r²SCAN puts the filled 5f levels of neptunium too high and the empty ones too low, so the real gap may be much wider than r²SCAN's.", "r²SCAN can choose the wrong magnetic order, or give one to a crystal that really has none."], "caution": "Some of these results are doubtful; see the notes after them.", "values": {"band_gap_eV": 2.39, "gap_type": "indirect", "least_direct_gap_eV": 2.43, "band_gap_with_spin_orbit_eV": null}, "structure": {"cell": {"a": 4.18, "c": 9.666}, "sites": [["Li", "2c", 0.5, 0, 0], ["La", "1a", 0, 0, 0.3845], ["Np", "1b", 0.5, 0.5, 0.6248], ["O", "2c", 0.5, 0, 0.508], ["Te", "1a", 0, 0, 0.8182], ["Te", "1b", 0.5, 0.5, 0.1854]], "relaxed_in": "r²SCAN", "starting_structure": "a calculated one from the Open Quantum Materials Database"}, "ground_state": {"method": "r²SCAN", "program": "dft", "energy_above_hull_meV_per_atom": 29, "band_gap_eV": 1.35, "band_gap_with_spin_orbit_eV": 1.06, "magnetic_order": "antiferromagnetic"}, "notes_on_the_results": {"notes": ["HSE06's state is the lower of two that were found with the d or f orbitals filled differently, by 4 meV per atom.", "HSE06 with spin–orbit coupling isn't set up here for magnets. The change that the coupling makes in r²SCAN would leave a gap of 2.10 eV, but what it does to this partly filled shell there needn't hold in HSE06."]}, "run_times": {"this_property": ["HSE06 single point with band energies, 2 runs (16 atoms, 32 k-points, bands at 1 k-point, spin-polarised): 3.6 to 8.8 min each on 16 vCPUs.", "PBEsol+U single point, 2 runs (16 atoms, 8 k-points, spin-polarised): 38 to 39 s each on 4 vCPUs (Intel Xeon).", "PBEsol+U search for the lowest filling of the orbitals (16 atoms, 8 k-points, spin-polarised, light settings): 3.1 min on 4 vCPUs (Intel Xeon).", "Together these used 3.6 vCPU-hours."]}}